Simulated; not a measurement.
{"property": "core-level binding energies and their shifts (XPS)", "surface": "amorphous SiO₂ with 4.1 OH per nm²", "species": "AcOH (acetic acid), adsorbed whole. No atom of it is within bonding distance of the surface. It donates 1 hydrogen bond and accepts 2 hydrogen bonds.", "structure_from": "r²SCAN+rVV10 in our DFT code relaxed it, after a search with a learned potential. It's the lowest structure found in which the adsorbate stays whole, and its reactions, which may lead lower, weren't searched for. In that functional it lies at -1.10 eV from the clean slab and the free adsorbate.", "series": ["Core levels after adsorption of the carboxylic acids, RCOOH, on amorphous SiO₂ with 4.1 OH per nm², changing the group R", "Core levels after adsorption of AcOH on hydroxylated amorphous oxides, changing the oxide", "Core levels after adsorption of AcOH on hydroxylated SiO₂, changing its form and face", "Core levels after adsorption of AcOH on the metals, nitrides and oxides that meet in selective deposition, changing the surface", "Core levels after adsorption of AcOH on amorphous SiO₂, changing how the surface is ended"], "slab": "The slab was cut from a glass that the learned potential PET-MAD-S 1.6 quenched from the melt, and that r²SCAN+rVV10 relaxed to zero stress. Its lower part is held, and the cut bonds there are capped with H or OH. That potential chose which silanols to condense, and annealed the top, and r²SCAN+rVV10 then chose among several forms. Here its cell has 62 O, 29 Si, 16 H and 2 C in all, on 1.45 nm², which makes 0.69 of the added species per nm². This is one patch of 1.5 nm² of one glass, whose sites differ from each other and from other patches'. It has strained small rings, and hollows about 5 Å deep. The clean face is metastable, as a rearranged form of a slab of 101 atoms lies about 1.6 eV lower in r²SCAN+rVV10.", "definition": "A binding energy is the energy that takes one electron out of that atom's core shell, with the other electrons relaxed and the nuclei held, as in the main line of an X-ray photoelectron spectrum (XPS). It counts from the clean face's vacuum level, with the substrate's own lines held where they are on the clean face, as spectra are aligned in practice. A measured spectrum counts from the sample's Fermi level, and so lies several eV lower, so it's the distances between the lines here, the substrate's included, that compare with one. A shift is this line less the other, so that a positive one is a higher binding energy. Its initial-state part is the change in the depth of the shell's Kohn–Sham level without a hole, and its final-state part is the rest, which is negative where the hole is better screened. Satellites, multiplets and vibrations are left out.", "method": "Plane-wave PAW DFT in VASP 6.6.1, in r²SCAN, HSE06 and PBEsol, all on that one structure, with a cutoff of 450 eV, real-space projectors, Gaussian smearing of 0.05 eV, the Γ point, and the Coulomb kernel cut off across the vacuum. The PAW files are O, Si_GW, H and C. Each energy is the difference of two self-consistent total energies, with and without the hole (ΔSCF). The hole is spherical and has no spin, and the rest of the core is frozen. The runs have no spin. The electron leaves the slab. Our own classical correction turns the thin slab, with a hole in every cell, into a thick solid with one hole. It treats the hole as a charge in a layered dielectric (after Komsa and Pasquarello, Phys. Rev. Lett. 110, 095505, 2013), whose permittivity is the slab's own answer to a field in r²SCAN. With a hole the bands' fillings are held, with few or no empty bands, so VASP's warnings of too few bands and of their order are expected. The energy is minimised until a step gains under 3 meV, or for at most 16 steps (twice, if those still gain over 30), in PBEsol from the ground state's orbitals, and then in each other functional from the last one's. That aims at the state which grows out of the ground state, though where the hole pulls an empty level down, electrons can drift into it. Charges are Bader's, from critic2, and count the hole's own. They're only a rough guide to a shift, since a hole makes its atom's basin swell, and the border between two atoms of one element moves easily. So a species' gain of Bader electrons overstates what the hole draws from the slab, most of all where its atom is bonded to the surface. A bond here is a distance within about 0.4 Å of the sum of two covalent radii.", "scale": "The calculation gives only differences, so each functional is made to match one measured line of each element, which no shift depends on: O 1s at 539.9 eV in H2O gas (as given by Ozaki et al., 2016); C 1s at 290.84 eV in CH4 gas (as given by Wang and Chong, 2025); Si 2p3/2 at 107.1 eV in SiH4 gas (our estimate from the 107.3 eV that Ozaki et al., 2016 give for Si 2p, which we take for the doublet's centre).", "known_errors": "Our lab check was on OH, water and small molecules on oxides, half of them on TiO₂. r²SCAN missed 14 measured shifts between two lines of one element in one sample by 0.30 eV on average, or 11% of their mean size (HSE06 by 0.31 eV and PBEsol by 0.29 eV), and by 1.1 at most, and had the right sign in 14 of the 14 of 0.2 eV or more. It missed 4 distances between lines of unlike elements by 0.34 eV on average, or 0.16% (HSE06 by 0.26 eV and PBEsol by 0.53 eV), and by 0.5 at most. That met our own marks. It had no case like this one, with such a species on this sort of substrate, so these values' errors may be larger. On the molecules by which we chose the PAW files, r²SCAN's shifts differed on average from those of all-electron PySCF, whose whole core relaxes, by 0.03 eV for O (2%; 8 molecules; 0.05 eV in the final-state part alone), 0.05 eV for C (1%; 10 molecules; 0.03 eV in the final-state part alone) and 0.18 eV for Si (7%; 6 molecules; 0.11 eV in the final-state part alone). In tests on a few insulators and semiconductors, a line moved by 0.03 eV on average and 0.16 at most with the holes twice as far apart, at the same coverage (21 holes, in PBEsol); by 0.03 eV on average and 0.10 at most with a thicker slab (9 holes, in PBEsol); by 0.01 eV on average and 0.08 at most with a finer k-mesh (15 holes, in PBEsol); by 0.03 eV on average and 0.13 at most with a cutoff of 600 eV and exact projectors (9 holes, in r²SCAN). Between our thin slabs of one compound, the distance of the substrate's own lines from each other varies by up to about 0.4 eV (0.7 in SrTiO₃). No shift of a surface species from a free molecule was checked against measurements, and such a one also has the error of the face's vacuum level. The lines are for this coverage, and include the field of the species in the other cells. In three PBEsol tests outside metals, a quarter of the coverage moved a line by 0.14 to 0.37 eV, or 14 to 27% of the species' change to the vacuum level. A line also depends on its structure: bonds 0.02 Å shorter moved one molecule's Hf 4f by 0.22 eV.", "substrate": {"about": "Its own lines are of a hole on one atom near the clean slab's middle, which is only 5 Å under its outermost atoms, moved by their initial-state shifts to the mean of that element's atoms there.", "binding_energy_eV": {"Si 2p3/2": {"r²SCAN": 108.86, "HSE06": 108.91, "PBEsol": 108.59}, "O 1s": {"r²SCAN": 538.2, "HSE06": 538.17, "PBEsol": 538.16}}, "standard_deviation_of_those_atoms'_levels_in_r²SCAN_eV": {"Si": 0.18, "O": 0.16}, "electronic_permittivity_in_the_slab's_middle_in_r²SCAN": 2.3, "change_of_the_vacuum_level_from_the_clean_face's_in_r²SCAN_eV": 0.21}, "lines": [{"line": "O 1s", "atom": "O1", "which_is": "O in AcOH (which has no bond to the surface), bonded to H and C", "atoms_like_it_with_itself": 1, "bond_lengths_ang": {"H": [0.99], "C": [1.32]}, "hydrogen_bonds": ["donated to O, 1.81 Å from the H"], "height_over_the_clean_face's_outermost_heavy_atom_ang": -0.6, "binding_energy_eV": {"r²SCAN": 539.69, "HSE06": 539.7, "PBEsol": 539.62}, "shifts": [{"from": "the substrate's own line", "eV": {"r²SCAN": 1.48, "HSE06": 1.53, "PBEsol": 1.46}, "initial-state_part_in_r²SCAN_eV": 1.04, "final-state_part_in_r²SCAN_eV": 0.44}, {"from": "free AcOH's O bonded to H and C", "eV": {"r²SCAN": -0.45, "HSE06": -0.44, "PBEsol": -0.52}, "initial-state_part_in_r²SCAN_eV": 0.6, "final-state_part_in_r²SCAN_eV": -1.05}], "in_r²SCAN": {"bader_charge_without_and_with_the_hole_e": [-1.23, null], "species'_gain_of_bader_electrons_with_the_hole": 0.1, "correction_for_the_hole's_images_already_included_eV": 2.28}}, {"line": "C 1s", "atom": "C2", "which_is": "C in AcOH (which has no bond to the surface), bonded to 2 O and C", "atoms_like_it_with_itself": 1, "bond_lengths_ang": {"O": [1.23, 1.32], "C": [1.49]}, "height_over_the_clean_face's_outermost_heavy_atom_ang": -0.5, "binding_energy_eV": {"r²SCAN": 295.32, "HSE06": 295.57, "PBEsol": 295.16}, "shifts": [{"from": "free AcOH's C bonded to 2 O and C", "eV": {"r²SCAN": 0.07, "HSE06": 0.09, "PBEsol": -0.01}, "initial-state_part_in_r²SCAN_eV": 1.07, "final-state_part_in_r²SCAN_eV": -1.0}], "in_r²SCAN": {"bader_charge_without_and_with_the_hole_e": [1.56, 0.47], "species'_gain_of_bader_electrons_with_the_hole": 0.1, "correction_for_the_hole's_images_already_included_eV": 2.28}}, {"line": "O 1s", "atom": "O3", "which_is": "O in AcOH (which has no bond to the surface), bonded to C", "atoms_like_it_with_itself": 1, "bond_lengths_ang": {"C": [1.23]}, "hydrogen_bonds": ["accepted from O, 1.91 Å from the H", "accepted from O, 1.74 Å from the H"], "height_over_the_clean_face's_outermost_heavy_atom_ang": -0.3, "binding_energy_eV": {"r²SCAN": 538.35, "HSE06": 538.34, "PBEsol": 538.38}, "shifts": [{"from": "the substrate's own line", "eV": {"r²SCAN": 0.14, "HSE06": 0.17, "PBEsol": 0.22}, "initial-state_part_in_r²SCAN_eV": 0.03, "final-state_part_in_r²SCAN_eV": 0.11}, {"from": "free AcOH's O bonded to C", "eV": {"r²SCAN": 0.16, "HSE06": 0.14, "PBEsol": 0.12}, "initial-state_part_in_r²SCAN_eV": 1.2, "final-state_part_in_r²SCAN_eV": -1.04}], "in_r²SCAN": {"bader_charge_without_and_with_the_hole_e": [-1.24, -0.7], "species'_gain_of_bader_electrons_with_the_hole": 0.1, "correction_for_the_hole's_images_already_included_eV": 2.29}}, {"line": "C 1s", "atom": "C4", "which_is": "C in AcOH (which has no bond to the surface), bonded to 3 H and C", "atoms_like_it_with_itself": 1, "bond_lengths_ang": {"H": [1.09, 1.09, 1.09], "C": [1.49]}, "height_over_the_clean_face's_outermost_heavy_atom_ang": -0.7, "binding_energy_eV": {"r²SCAN": 291.16, "HSE06": 291.19, "PBEsol": 291.09}, "shifts": [{"from": "free AcOH's C bonded to 3 H and C", "eV": {"r²SCAN": -0.42, "HSE06": -0.42, "PBEsol": -0.48}, "initial-state_part_in_r²SCAN_eV": 0.38, "final-state_part_in_r²SCAN_eV": -0.8}], "in_r²SCAN": {"bader_charge_without_and_with_the_hole_e": [0.06, -1.12], "species'_gain_of_bader_electrons_with_the_hole": 0.06, "correction_for_the_hole's_images_already_included_eV": 2.28}}], "agreement_of_the_functionals": {"shifts_whose_sign_they_agree_on": 5, "shifts_whose_sign_they_disagree_on": 0, "other_shifts_within_0.1_eV_of_zero_in_one_or_more": 1, "their_mean_span": "0.07 eV, or 15% of the shifts' mean size"}, "clean_face's_top_atoms'_binding_energies_in_r²SCAN_eV": ["O bonded to H and Si, 0.0 Å deep: 537.80", "O bonded to H and Si, 0.4 Å deep: 538.92", "O bonded to 2 Si, 2.8 Å deep: 538.15"], "structure": {"about": "In Å, with z along the outward normal. The atoms with lines are numbered, and the rest of the species and the slab's nearest atoms follow.", "cell_ang": [[12.048, 0.0, 0.0], [-0.184, 12.041, 0.0], [0.0, 0.0, 21.0]], "atoms": ["O1 0.00 0.00 0.00", "C2 -0.13 1.31 0.11", "O3 -1.22 1.83 0.35", "C4 1.14 2.05 -0.07", "H 1.88 1.68 0.64", "H 1.00 3.12 0.06", "H 1.54 1.85 -1.06", "H -0.89 -0.42 0.10", "H -2.13 3.31 0.32", "O -2.70 -0.48 0.21", "H -2.53 0.45 0.48", "O -2.84 3.99 0.29", "O -0.22 3.25 -2.90", "O 0.03 0.60 -3.32", "Si -3.67 -0.62 -1.08", "O 1.05 -1.75 -2.30", "O -3.26 0.51 -2.15", "O 0.05 5.85 -1.83", "O -6.72 1.46 0.62", "O -1.40 -1.58 -3.15", "O -3.42 -2.14 -1.66", "Si -0.63 1.99 -3.88", "O -7.74 -0.59 -0.60", "Si 0.09 -1.04 -3.40"]}, "run_times": ["the ground state of a slab in VASP, in PBEsol and then r²SCAN and then HSE06, with its answer to a field (109 atoms): 895 s on 16 vCPUs (AMD EPYC).", "a core hole of a slab in VASP, in PBEsol and then r²SCAN and then HSE06, 4 runs (109 atoms): 430 to 686 s each on 16 vCPUs (AMD EPYC)."]}